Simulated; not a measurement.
{"formula": "Ta3B4", "space_group": "Immm", "property": "optical response and colour of a metal", "method": {"name": "r²SCAN", "program": "dft", "known_error": "In our tests on 21 metals, its reflectance near 633 nm missed the measured one by 4 percentage points in the median, but by 19 to 28 in copper, TiN and AuAl₂, and in an earlier test by 38 in VN."}, "notes": ["The spectrum is that of independent particles, without local fields or spin–orbit coupling. The free electrons' damping isn't calculated, but taken as 0.1 eV. The transitions between bands are smeared by 0.1 eV, and their lifetimes, which would smooth peaks and dips, are left out.", "A reflectance is a flat surface's at normal incidence, and the colour is that of its mirror reflection in daylight. They and ε are means over polarisations. The film is free-standing and has that mean ε, and the sunlight is AM1.5G. The sphere is far smaller than the wavelength, and a value for a range is a mean over photon energy.", "The lowest plasmon is taken as the first energy at which ε₁ rises through zero with an ε₂ under 2, or under 5 if that zero is sharp. The strongest peak of energy loss can lie far higher. Over 8 eV ε₁ often grazes zero, so the plasmon can be many eV wide, and another zero could have counted. Its energy hasn't been tested against measurement."], "values": {"unscreened_plasma_energy_of_free_electrons_eV": 6.12, "least_unscreened_plasma_energy_over_polarisations_eV": 5.68, "polarisation_of_plasmon_and_onset": "along a", "lowest_plasmon_eV": 23.75, "interband_onset_eV": null, "reflectance_percent": {"450 nm": 49, "550 nm": 50, "633 nm": 56, "650 nm": 57}, "permittivity_at_633_nm": {"ε1": -3.0, "ε2": 19}, "interband_ε2": {"0.5 eV": 57, "0.75 eV": 41, "1 eV": 34, "1.25 eV": 26, "1.5 eV": 22, "2 eV": 18, "3 eV": 15, "5 eV": 11}, "plasmonic_quality_−ε1/ε2_at_633_nm": 0.16, "colour_CIELAB": {"L*": 77, "a*": 3, "b*": 3, "C*": 5}, "sunlight_absorbed_by_an_opaque_piece_percent": 38, "daylight_through_a_10_nm_film_percent": 26, "width_of_hyperbolic_range_eV": 0.0, "absorption_of_a_small_sphere_in_water_um2_per_um3": {"400 to 700 nm": 15, "700 to 1350 nm": 5.1}, "mean_interband_ε2_from_800_to_2500_nm": 34}, "structure": {"cell": {"a": 3.134, "b": 3.285, "c": 14.01}, "sites": [["Ta", "2a", 0, 0, 0], ["Ta", "4j", 0.5, 0, 0.1852], ["B", "4i", 0, 0, 0.4358], ["B", "4j", 0.5, 0, 0.3666]], "relaxed_in": "r²SCAN", "starting_structure": "a calculated one from the Materials Project"}, "ground_state": {"method": "r²SCAN", "program": "dft", "energy_above_hull_meV_per_atom": 0, "magnetic_order": "none"}, "notes_on_the_results": {"notes": ["The free electrons' plasma energy is 6.12 eV (6.7 along a, 6.0 along b and 5.7 along c). The plasmon is given for light polarised along a, where the crystal conducts best. That polarisation's ε₁ first rises through zero at 2.29 eV, but with an ε₂ of 13 that is too damped to count as a plasmon. The lowest zero that is sharp, or has little loss, is the plasmon at 23.75 eV.", "For light polarised along a, the ε₂ of the transitions between bands is already over 1 at 0.3 eV, the lowest energy that is looked at, so no onset is given. A clear window, in which it stays under 1 just above the plasmon, is looked for only where the plasmon lies under 5 eV.", "At 633 nm, depending on the polarisation, it reflects 58% along a, 55% along b and 55% along c, a contrast of 3 points.", "The absorption of a small sphere of it in water has no strong, clear peak between 0.5 and 5 eV, but rises to 40 μm² per μm³ by 5 eV. The sphere's plasmon needs ε₁ near −3.5 and a small ε₂.", "From 5.49 eV to 8 eV, the highest that is looked at, ε₁ is negative for one polarisation and positive for another, and that is the widest of several such stretches. But to count as hyperbolic it has to be larger in size than ε₂ in both, and no such range is 0.05 eV wide. Within that stretch it comes nearest at 7.76 eV, where ε is 2.2 + 9.6i along a, −1.9 + 8.2i along b and 1.4 + 8.1i along c."]}, "run_times": {"this_property": ["r²SCAN single point with independent-particle optics (7 atoms, 800 k-points, 40 empty bands): 16 min on 4 vCPUs (AMD EPYC)."]}}